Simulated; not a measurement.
{"formula": "Cs2GaVCl6", "space_group": "Fm-3m", "property": "refractive index and optical absorption", "method": {"name": "r²SCAN+U+rVV10 by independent particles, moved to HSE06's gap, without excitons, local fields, phonons or spin–orbit coupling", "program": "dft", "known_error": "We have no test on magnets, and in our tests on 54 other crystals with direct gaps over 1.2 eV, it missed the refractive index measured below the gap by 3% on average."}, "notes": ["In a magnet one shift for all transitions is crude, and those within an ion's own shell, which colour many such crystals, are missing. Its magnetic order, with its orbitals, has less symmetry than the given structure, and so adds to any difference between polarisations. Domains, or warmth, would average that part out.", "HSE06 can hold up moments and open a false gap in a compound that is really a metal, as many with one d electron or a mixed valence are.", "The onsets share the error of HSE06's gap. In our tests on 44 magnetic insulators of 3d metals, HSE06 missed the measured gap, mostly an edge of absorption, by 0.7 eV on average, and was usually too wide.", "The remaining notes are on the crystal's structure and ground state.", "In our tests on five chlorides and bromides, the gap in r²SCAN with a U was up to 1.5 eV too narrow.", "r²SCAN+U+rVV10 can choose the wrong magnetic order, or give one to a crystal that really has none."], "caution": "Some of these results are doubtful; see the notes after them.", "values": {"refractive_index_at_long_wavelengths": 1.96, "electronic_permittivity": 3.86, "refractive_index_at_589_nm": 2.08, "abbe_number": null, "onset_of_direct_absorption_at_1_per_μm_eV": 3.29, "onset_above_band_gap_eV": 1.25, "onset_of_direct_absorption_at_10_per_μm_eV": 3.44, "direct_absorption_at_589_nm_per_μm": 0.031, "efficiency_of_an_ideal_solar_cell_0.5_μm_thick_by_direct_absorption_percent": 4.7}, "structure": {"cell": {"a": 10.442}, "sites": [["Cs", "8c", 0.25, 0.25, 0.25], ["Ga", "4a", 0, 0, 0], ["V", "4b", 0.5, 0.5, 0.5], ["Cl", "24e", 0.2703, 0, 0]], "relaxed_in": "r²SCAN+U+rVV10 (U = 1 eV on V)", "starting_structure": "a calculated one from the Alexandria database"}, "ground_state": {"method": "r²SCAN+U+rVV10", "program": "dft", "energy_above_hull_meV_per_atom": 126, "magnetic_order": "antiferromagnetic"}, "notes_on_the_results": {"notes": ["Every transition is moved up by 0.89 eV, which makes the least direct gap 2.07 eV, as in HSE06. The band gap in HSE06 is 2.04 eV, and without phonons nothing is absorbed between the two.", "The transition across r²SCAN+U+rVV10's least direct gap is forbidden or nearly so: its Kane energy 2|p|²/m is under 0.01 eV. The first transition at that point whose mean Kane energy is 1 eV or more lies 1.29 eV higher.", "Direct absorption that is under 1 per μm, but can still matter in a thick piece, begins at the least direct gap of 2.07 eV.", "Some polarisation reaches 1 per μm at 2.45 eV, but from 2.51 to 3.24 eV none does, and only at 3.41 eV do they all. In between, the strongest absorption falls back to 0.00 per μm, at 3.12 eV.", "Up to 9 eV, the mean ε₂, smoothed by 0.1 eV, has 5 peaks, of which the lowest in energy and the most prominent are 6.1 at 3.7 eV, 2.4 at 4.7 eV, 3.4 at 6.8 eV and 2.3 at 7.7 eV.", "Light of 589 nm lies above the direct gap, so the index there is the real part of a complex one, which we haven't tested and which can change fast with the wavelength. The mean index rises by 0.0919 from 656 to 486 nm, for an Abbe number of 11.8, which doesn't count, since the crystal absorbs at or near those wavelengths.", "Sunlight (AM1.5G) offers 13.6 mA/cm² above the band gap of 2.04 eV, of which a film 500 nm thick on a mirror, with no reflection at its front, absorbs 3.0. With only the radiative loss of a perfect absorber with that gap, a film's efficiency would be 4.7%.", "The order of its spins splits polarisations that the given structure makes alike, so the spread of the onsets is unsure, and the birefringence may owe something to that order.", "A weaker band lies below the main absorption, and the onset at 1 per μm may be either's."]}, "run_times": {"this_property": ["HSE06 single point with band energies (20 atoms, 15 k-points, bands at 5 k-points, spin-polarised): 3.0 min on 16 vCPUs (Intel Xeon).", "r²SCAN+U+rVV10 single point with independent-particle optics (20 atoms, 64 k-points, 197 bands, k·p interpolation between the k-points, spin-polarised): 1.9 min on 16 vCPUs (Intel Xeon).", "r²SCAN+U+rVV10 single point with independent-particle optics (20 atoms, 64 k-points, 1 k-point for the optics, 42 empty bands, spin-polarised): 47 s on 16 vCPUs (AMD EPYC).", "Together these used 91 vCPU-minutes."]}}